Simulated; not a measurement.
{"material": "amorphous SiO₂/largely crystalline HfO₂ with an oxide layer of 50% Ta and 50% V", "family": "dipole layers between amorphous silica and largely crystalline hafnia", "design": {"dopant": "Ta", "codopant": "V", "share": 50}, "added_cations_1e14_per_cm2": {"Ta": 3.63, "V": 3.63}, "method": "Learned potentials made this structure. NEP89 quenched the two films, and PET-MAD relaxed them, and then, with every mass set to 25 u, melted the middle of the stack at 5000 K, held it at 3200 K for 4.5 ps, cooled it to 1400 K in 9 ps and then to 100 K, and relaxed it. r²SCAN at 500 eV (PAW, Γ point, dipole correction) then relaxed it for up to 12 steps, towards 0.12 eV/Å. Atoms tagged 0 stayed where the potentials put them, and those tagged 2 moved as one body. The undoped stacks' and crystalline oxides' values were calculated beforehand in the DFT code, with the same PAW files. A threshold shift is the vacuum step of a blank, which is the same stack with a layer of HfO₂, less this stack's.", "check_against_measurements": "This method missed its check: for six elements, differences between mean shifts were 0.32 V off, where 0.25 was allowed and predicting no change gives 0.44. That supports a large change's direction, and not its size. The other quantities are unchecked. No measured shift was compared for V.", "limits": "There is no silicon channel, gate metal or fixed charge, and the layer was put at the interface by hand. The potentials have no explicit long-range electrostatics. PET-MAD's energies favour large dipoles more than r²SCAN's do, so it probably exaggerates differences between layers. The slab's free faces can set its gap. The melt's height is fixed by an assumed volume for each oxide, which the added thickness mostly repeats.", "note": "This is one small glass. Its step scatters from glass to glass by 0.6 to 1.2 V, depending on the layer, so only the mean of many is a prediction. A state's shares are as the DFT code divides it among the atoms, and another division would give other shares.", "zero_of_the_shifts": "The blank only adds HfO₂ to HfO₂, which should shift nothing, yet its vacuum step lies 0.26 ± 0.05 V from that of the stack with no layer, for an unknown cause. So the zero of these shifts is unsure by about that much, and those from the blank were mostly more negative than the measured ones.", "threshold_shift_of_all_cells_V": {"mean": -0.324, "standard_error": 0.056, "cells": 124, "mean_from_the_stack_with_no_layer": -0.07}, "r2SCAN": {"vacuum_step_hafnia_less_silica_eV": -0.357, "slab_gap_eV": 1.448, "highest_filled_state_shares": {"Si": 0.0, "O": 0.96, "Hf": 0.04, "V": 0.0, "Ta": 0.0}, "lowest_empty_state_shares": {"Si": 0.02, "O": 0.29, "Hf": 0.0, "V": 0.69, "Ta": 0.0}, "threshold_shift_V": -1.123, "largest_force_left_eV_per_angstrom": 0.056, "dopants": {"Ta": {"effective_coordination_number": 5.28, "oxygen_bond_angstrom": 1.947, "share_of_its_oxygens_on_Si": 0.1, "share_of_its_oxygens_on_Hf": 0.75}, "V": {"effective_coordination_number": 4.01, "oxygen_bond_angstrom": 1.731, "share_of_its_oxygens_on_Si": 0.29, "share_of_its_oxygens_on_Hf": 0.53}}, "Si_O_Si_bridges": 44, "oxygens_on_one_Si": 8, "O_O_bonds": 0}, "structure_from_the_learned_potentials": {"cell_angstrom": [10.5, 10.5, 30.0], "elements": "Si O Si O O O O O O Si O O Si O O O Si O O O Si O O O Si O O O O O Si O Si Si Si Si Si Si O O O O O Si Si O O O Si O O Si O Si Si O O Si O Si O O O O Si O O O O O Si O O Hf O O O O O O O O Hf Hf O Hf O O Hf O O O O O O O O O Hf Hf Hf Hf Hf Hf Hf O Hf O O O O O Hf Hf Hf Hf O O O Hf O O O Hf O O O Hf O O O O O Hf Hf O O O O Hf O Hf O O O O O O V O Ta O Ta O V V V O O O O Ta O O O O O O Ta O O O", "tags": "0010100110000100011111110000010100001110001101101101011001100100011011102112212211121121212121122212121112211112112122112222112222121221121212211111111111111111111111111111", "positions_angstrom": [[4.132, 8.754, 5.988], [2.688, 8.373, 5.286], [8.759, 10.206, 12.606], [7.721, 10.191, 6.349], [8.067, 8.834, 12.133], [3.812, 10.216, 6.596], [1.936, 1.716, 6.106], [4.188, 2.545, 10.337], [3.42, 7.38, 14.887], [5.612, 3.394, 6.7], [0.353, 2.418, 8.196], [10.269, 0.332, 6.702], [8.254, 7.881, 8.523], [9.485, 2.977, 10.344], [8.756, 3.938, 7.958], [3.432, 5.638, 8.406], [9.342, 2.672, 8.79], [1.992, 0.9, 10.72], [1.956, 6.692, 12.703], [7.852, 9.748, 16.809], [3.395, 7.244, 13.292], [5.35, 5.078, 10.502], [8.952, 10.222, 14.201], [1.42, 6.336, 10.085], [0.407, 1.832, 6.658], [3.043, 1.366, 8.376], [9.001, 9.326, 8.506], [4.945, 4.82, 6.276], [0.233, 7.231, 5.607], [7.027, 3.46, 16.331], [9.237, 6.753, 6.046], [3.275, 8.059, 9.804], [8.638, 3.799, 6.331], [2.546, 6.866, 9.031], [3.883, 5.871, 6.851], [1.753, 7.31, 6.133], [0.854, 6.249, 11.612], [4.216, 8.775, 10.89], [4.342, 10.34, 10.388], [9.83, 2.774, 5.83], [2.514, 5.866, 5.956], [5.71, 3.415, 8.304], [6.138, 3.22, 13.469], [1.013, 0.765, 12.001], [7.04, 8.724, 6.13], [7.235, 6.289, 12.099], [0.484, 2.233, 12.389], [8.46, 1.379, 8.312], [5.407, 3.552, 9.908], [10.153, 10.384, 11.772], [4.424, 7.41, 6.876], [8.371, 7.351, 11.561], [5.634, 8.903, 5.326], [5.68, 6.321, 11.545], [10.083, 3.393, 11.787], [9.16, 6.843, 7.669], [8.917, 5.226, 5.618], [3.408, 1.139, 9.949], [8.114, 7.293, 9.975], [3.354, 1.25, 6.807], [6.888, 8.104, 7.652], [9.93, 7.021, 11.851], [7.098, 3.296, 6.034], [4.581, 2.198, 6.296], [8.854, 0.055, 7.462], [1.824, 0.165, 13.25], [3.658, 8.631, 12.413], [1.863, 7.658, 7.753], [5.541, 7.807, 10.855], [4.611, 6.223, 12.771], [1.89, 0.533, 14.818], [8.114, 7.74, 5.383], [9.18, 1.542, 24.66], [6.662, 8.649, 18.287], [7.996, 5.02, 20.989], [6.371, 1.54, 24.71], [9.181, 5.045, 24.657], [6.0, 3.37, 19.285], [1.441, 3.291, 22.898], [3.937, 8.541, 24.661], [2.994, 8.505, 21.043], [7.82, 10.234, 19.293], [1.505, 4.938, 19.231], [10.476, 10.289, 24.286], [8.411, 2.445, 18.709], [4.332, 3.27, 20.615], [3.932, 1.547, 24.656], [2.683, 5.242, 20.968], [7.809, 1.542, 23.187], [7.963, 1.692, 21.069], [3.972, 6.79, 22.701], [7.725, 0.98, 12.321], [9.187, 8.543, 24.66], [3.262, 0.089, 18.864], [9.05, 1.848, 16.257], [3.928, 5.045, 24.661], [6.37, 5.04, 24.711], [3.966, 3.298, 22.701], [5.223, 3.86, 15.357], [5.226, 6.792, 24.287], [3.954, 7.17, 16.888], [2.56, 5.043, 23.185], [9.491, 3.209, 20.516], [9.525, 6.846, 20.603], [6.687, 5.328, 19.474], [6.692, 3.292, 22.897], [10.478, 6.792, 24.282], [10.481, 6.256, 18.655], [5.486, 8.968, 19.979], [5.346, 1.411, 20.671], [0.025, 1.424, 20.732], [9.218, 3.29, 22.703], [3.951, 6.8, 20.39], [1.602, 1.572, 19.338], [7.808, 5.042, 23.186], [4.122, 10.175, 20.656], [9.22, 10.29, 22.703], [1.122, 5.042, 24.708], [0.13, 8.463, 20.447], [9.467, 10.046, 20.575], [1.121, 1.541, 24.714], [6.378, 8.543, 24.712], [6.695, 10.291, 22.894], [5.221, 3.292, 24.284], [2.965, 6.355, 18.626], [2.302, 8.456, 17.268], [6.696, 6.793, 22.9], [5.228, 10.29, 24.285], [1.445, 10.292, 22.898], [3.971, 10.288, 22.704], [5.187, 5.182, 20.827], [9.221, 6.793, 22.7], [0.391, 3.201, 18.968], [2.564, 8.543, 23.187], [2.557, 1.542, 23.187], [0.32, 10.405, 18.654], [3.374, 0.146, 15.38], [1.447, 6.794, 22.892], [8.084, 7.106, 19.11], [10.472, 3.29, 24.287], [8.216, 8.502, 21.196], [7.813, 8.542, 23.188], [1.128, 8.54, 24.71], [0.777, 10.178, 15.635], [2.301, 1.536, 17.299], [4.351, 2.465, 16.546], [9.998, 7.886, 16.692], [0.07, 4.96, 20.79], [7.249, 2.657, 12.364], [5.444, 6.822, 18.739], [8.964, 6.363, 17.33], [2.786, 1.467, 21.052], [0.676, 9.21, 17.215], [0.466, 4.7, 11.822], [8.542, 3.393, 16.956], [8.092, 0.408, 15.631], [2.481, 3.048, 16.085], [8.22, 4.734, 18.282], [3.327, 3.854, 14.776], [4.962, 5.52, 16.274], [9.369, 4.761, 16.201], [4.068, 0.511, 17.158], [4.912, 8.998, 17.125], [6.704, 2.953, 10.75], [7.382, 7.159, 16.812], [5.788, 0.786, 17.99], [8.707, 3.544, 12.693], [2.922, 3.28, 19.259], [6.896, 1.5, 19.428], [1.443, 2.096, 15.0], [6.654, 0.948, 15.174], [1.804, 4.261, 16.95]]}, "structure_after_r2SCAN": {"cell_angstrom": [10.5, 10.5, 30.0], "elements": "Si O Si O O O O O O Si O O Si O O O Si O O O Si O O O Si O O O O O Si O Si Si Si Si Si Si O O O O O Si Si O O O Si O O Si O Si Si O O Si O Si O O O O Si O O O O O Si O O Hf O O O O O O O O Hf Hf O Hf O O Hf O O O O O O O O O Hf Hf Hf Hf Hf Hf Hf O Hf O O O O O Hf Hf Hf Hf O O O Hf O O O Hf O O O Hf O O O O O Hf Hf O O O O Hf O Hf O O O O O O V O Ta O Ta O V V V O O O O Ta O O O O O O Ta O O O", "tags": "0010100110000100011111110000010100001110001101101101011001100100011011102112212211121121212121122212121112211112112122112222112222121221121212211111111111111111111111111111", "positions_angstrom": [[4.132, 8.754, 5.988], [2.688, 8.373, 5.286], [8.872, 10.138, 12.425], [7.721, 10.191, 6.349], [8.116, 8.773, 12.053], [3.812, 10.216, 6.596], [1.936, 1.716, 6.106], [4.25, 2.52, 10.339], [3.515, 7.287, 14.815], [5.612, 3.394, 6.7], [0.353, 2.418, 8.196], [10.269, 0.332, 6.702], [8.254, 7.881, 8.523], [9.517, 2.966, 10.339], [8.756, 3.938, 7.958], [3.432, 5.638, 8.406], [9.342, 2.672, 8.79], [2.02, 0.955, 10.657], [1.976, 6.672, 12.673], [8.149, 9.627, 16.592], [3.436, 7.189, 13.23], [5.398, 5.058, 10.448], [9.216, 10.173, 13.987], [1.427, 6.312, 10.072], [0.407, 1.832, 6.658], [3.043, 1.366, 8.376], [9.001, 9.326, 8.506], [4.945, 4.82, 6.276], [0.233, 7.231, 5.607], [7.308, 3.358, 16.023], [9.237, 6.753, 6.046], [3.279, 8.059, 9.79], [8.638, 3.799, 6.331], [2.546, 6.866, 9.031], [3.883, 5.871, 6.851], [1.753, 7.31, 6.133], [0.885, 6.177, 11.601], [4.249, 8.756, 10.862], [4.361, 10.324, 10.366], [9.83, 2.774, 5.83], [2.514, 5.866, 5.956], [5.71, 3.415, 8.304], [6.183, 3.062, 13.299], [1.039, 0.694, 11.905], [7.04, 8.724, 6.13], [7.242, 6.245, 12.067], [0.434, 2.107, 12.388], [8.46, 1.379, 8.312], [5.452, 3.53, 9.898], [10.231, 10.288, 11.532], [4.424, 7.41, 6.876], [8.397, 7.274, 11.531], [5.634, 8.903, 5.326], [5.705, 6.299, 11.482], [10.134, 3.338, 11.788], [9.16, 6.843, 7.669], [8.917, 5.226, 5.618], [3.451, 1.139, 9.936], [8.13, 7.234, 9.947], [3.354, 1.25, 6.807], [6.888, 8.104, 7.652], [9.937, 6.896, 11.83], [7.098, 3.296, 6.034], [4.581, 2.198, 6.296], [8.854, 0.055, 7.462], [1.88, 0.03, 13.091], [3.713, 8.588, 12.383], [1.863, 7.658, 7.753], [5.569, 7.784, 10.789], [4.617, 6.167, 12.671], [2.088, 0.398, 14.648], [8.114, 7.74, 5.383], [9.526, 1.409, 24.419], [6.986, 8.524, 18.057], [8.326, 4.89, 20.726], [6.717, 1.407, 24.469], [9.527, 4.912, 24.417], [6.296, 3.255, 19.042], [1.787, 3.158, 22.658], [4.282, 8.408, 24.42], [3.332, 8.379, 20.806], [8.13, 10.123, 19.057], [1.802, 4.794, 19.01], [10.821, 10.156, 24.046], [8.713, 2.33, 18.433], [4.644, 3.142, 20.374], [4.277, 1.414, 24.415], [3.02, 5.082, 20.737], [8.154, 1.409, 22.946], [8.287, 1.577, 20.813], [4.318, 6.657, 22.46], [7.841, 0.907, 12.141], [9.533, 8.41, 24.42], [3.589, -0.008, 18.659], [9.308, 1.737, 16.01], [4.274, 4.912, 24.421], [6.716, 4.907, 24.471], [4.312, 3.165, 22.46], [5.421, 3.73, 15.225], [5.571, 6.658, 24.046], [4.212, 7.06, 16.752], [2.906, 4.909, 22.944], [9.811, 3.084, 20.294], [9.833, 6.718, 20.352], [6.984, 5.206, 19.245], [7.037, 3.159, 22.657], [10.824, 6.658, 24.042], [10.739, 6.071, 18.426], [5.826, 8.864, 19.741], [5.678, 1.291, 20.432], [0.356, 1.313, 20.537], [9.563, 3.157, 22.463], [4.251, 6.661, 20.186], [1.911, 1.453, 19.134], [8.154, 4.909, 22.946], [4.465, 10.053, 20.429], [9.566, 10.157, 22.462], [1.468, 4.909, 24.468], [0.438, 8.333, 20.104], [9.778, 9.93, 20.332], [1.467, 1.407, 24.473], [6.723, 8.41, 24.472], [7.04, 10.157, 22.654], [5.566, 3.159, 24.044], [3.223, 6.245, 18.425], [2.624, 8.447, 17.164], [7.042, 6.66, 22.66], [5.574, 10.157, 24.044], [1.79, 10.159, 22.658], [4.317, 10.155, 22.463], [5.512, 5.061, 20.602], [9.567, 6.66, 22.46], [0.696, 3.064, 18.754], [2.909, 8.41, 22.946], [2.903, 1.409, 22.947], [0.581, 10.339, 18.466], [3.606, 0.052, 15.133], [1.793, 6.66, 22.652], [8.369, 6.973, 18.857], [10.817, 3.157, 24.046], [8.558, 8.37, 20.938], [8.159, 8.409, 22.947], [1.474, 8.407, 24.469], [1.01, 10.029, 15.492], [2.545, 1.356, 17.075], [4.586, 2.332, 16.384], [10.311, 7.755, 16.513], [0.403, 4.831, 20.579], [7.345, 2.574, 12.24], [5.718, 6.712, 18.507], [9.252, 6.232, 17.075], [3.131, 1.352, 20.82], [0.953, 9.094, 17.085], [0.575, 4.606, 11.815], [8.81, 3.291, 16.697], [8.355, 0.308, 15.427], [2.715, 2.882, 15.898], [8.46, 4.609, 17.995], [3.555, 3.675, 14.573], [5.164, 5.406, 16.093], [9.666, 4.636, 15.94], [4.349, 0.338, 16.931], [5.217, 8.888, 16.892], [6.802, 2.929, 10.636], [7.677, 7.037, 16.552], [6.072, 0.684, 17.749], [8.742, 3.522, 12.663], [3.236, 3.152, 19.013], [7.207, 1.385, 19.173], [1.646, 1.963, 14.819], [6.902, 0.824, 14.977], [2.057, 4.116, 16.75]]}, "run_times": ["melt and quench of 2 cells with the learned potential PET-MAD, 64 runs (172 atoms): 1,992 to 7,139 s each on 4 vCPUs (AMD EPYC, Intel Xeon).", "r²SCAN relaxation, 128 runs (172 atoms): 123 to 1,000 s each on 16 vCPUs (AMD EPYC, Intel Xeon).", "HSE06 single point, 4 runs (172 atoms): 624 to 1,039 s each on 16 vCPUs (AMD EPYC, Intel Xeon)."]}